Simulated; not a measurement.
{"formula": "MgVSi2O6", "space_group": "C2/c", "property": "refractive index and optical absorption", "method": {"name": "r²SCAN+U by independent particles, moved to HSE06's gap, without excitons, local fields, phonons or spin–orbit coupling", "program": "dft", "known_error": "We have no test on magnets, and in our tests on 54 other crystals with direct gaps over 1.2 eV, it missed the refractive index measured below the gap by 3% on average."}, "notes": ["In a magnet one shift for all transitions is crude, and those within an ion's own shell, which colour many such crystals, are missing.", "The onsets share the error of HSE06's gap. In our tests on seven magnetic oxides of Ti or V, HSE06's gap was 0.9 to 2.2 eV wider than the measured one.", "The remaining notes are on the crystal's structure and ground state.", "In our tests on oxides, the gap in r²SCAN with a U missed measured ones by 0.5 eV on average, and was about as often too wide as too narrow.", "r²SCAN+U can choose the wrong magnetic order, or give one to a crystal that really has none."], "values": {"refractive_index_at_long_wavelengths": 1.69, "electronic_permittivity": 2.86, "refractive_index_at_589_nm": 1.71, "refractive_index_at_589_nm_by_polarisation": {"at 9° from a": 1.7, "along b": 1.71, "nearly perpendicular to the ab plane": 1.72}, "birefringence_at_long_wavelengths": 0.014, "birefringence_at_589_nm": 0.015, "abbe_number": 55, "onset_of_direct_absorption_at_1_per_μm_eV": 4.8, "onset_above_band_gap_eV": 1.7, "onset_of_direct_absorption_at_10_per_μm_eV": 5.62, "direct_absorption_at_589_nm_per_μm": 0, "efficiency_of_an_ideal_solar_cell_0.5_μm_thick_by_direct_absorption_percent": 0.2}, "structure": {"cell": {"a": 10.124, "b": 8.864, "c": 5.326, "beta": 111.87}, "sites": [["Mg", "4e", 0, 0.237, 0.25], ["V", "4e", 0, 0.5902, 0.25], ["Si", "8f", 0.2056, 0.0898, 0.697], ["O", "8f", 0.1184, 0.2431, 0.6509], ["O", "8f", 0.1226, 0.4018, 0.1743], ["O", "8f", 0.1524, 0.0297, 0.3779]], "relaxed_in": "r²SCAN+U (U = 1 eV on V)", "starting_structure": "a calculated one from the Alexandria database"}, "ground_state": {"method": "r²SCAN+U", "program": "dft", "energy_above_hull_meV_per_atom": 21, "magnetic_order": "antiferromagnetic"}, "notes_on_the_results": {"notes": ["Every transition is moved up by 0.89 eV, which makes the least direct gap 3.11 eV, as in HSE06. That is also its band gap, to within 0.02 eV.", "The transition across r²SCAN+U's least direct gap, at Γ, is forbidden or nearly so: its Kane energy 2|p|²/m is under 0.01 eV. No transition at that point up to 3.0 eV higher has a mean Kane energy of 1 eV.", "Direct absorption that is under 1 per μm, but can still matter in a thick piece, begins at the least direct gap of 3.11 eV.", "Some polarisation reaches 1 per μm at 4.79 eV, and at 4.87 eV all of them do, a spread of 0.08 eV. The first polarisation lies at 15° from a and the last nearly perpendicular to the ab plane, 84° apart.", "Up to 10 eV, the mean ε₂, smoothed, has a peak of 0.95 at 5.7 eV.", "Sunlight (AM1.5G) offers 1.3 mA/cm² above the band gap of 3.10 eV, of which a film 500 nm thick on a mirror, with no reflection at its front, absorbs 0.1. With only the radiative loss of a perfect absorber with that gap, a film's efficiency would be 0.2%."]}, "run_times": {"this_property": ["HSE06 single point with band energies (20 atoms, 36 k-points, bands at 4 k-points, spin-polarised): 67 s on 16 vCPUs (AMD EPYC).", "r²SCAN+U single point with independent-particle optics, 2 runs (20 atoms, 175 k-points, spin-polarised): 45 s (1 k-point for the optics, 38 empty bands) and 12 min (62 empty bands) on 16 vCPUs (AMD EPYC).", "Together these used 3.8 vCPU-hours."]}}